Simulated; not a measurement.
{"formula": "Al2BiAs", "space_group": "I-42d", "property": "surface energy and band edges", "of": {"face": "(1 0 1)", "terminations": ["Bi, with Al at 0.86 Å beneath it as cut", "Al, with Bi at 0.67 Å beneath it as cut"]}, "method": {"name": "r²SCAN+rVV10 on a slab", "program": "dft"}, "notes": ["The cut breaks 7.5 Al–Bi (2.72 Å) and 2.5 Al–As (2.48 Å) bonds per nm², for the two new faces together.", "The slab's two sides differ, so its energy and stress are their means, and any pair of numbers is in the order of the terminations.", "The slab is bare and stoichiometric. A learned potential (PET-OMat) chose its cut.", "The values leave out spin–orbit coupling.", "The remaining notes are on the crystal's structure and ground state.", "Without spin–orbit coupling, the gap in r²SCAN+rVV10 of a compound of Pb, Bi or Po can be far wider than the real one, as it is in PbTe and Bi₂Te₃.", "With spin–orbit coupling a gap in r²SCAN+rVV10 is usually too narrow, so it needn't be nearer the real one than the gap without."], "caution": "Some of these results are doubtful; see the notes after them.", "structure": {"cell": {"a": 6.004, "c": 11.914}, "sites": [["Al", "8d", 0.2852, 0.25, 0.125], ["Bi", "4a", 0, 0, 0], ["As", "4b", 0, 0, 0.5]], "relaxed_in": "r²SCAN+rVV10", "starting_structure": "a calculated one from the Alexandria database", "slab": {"atoms": 32, "thickness_A": 21.4, "surface_cell": {"a": 6.0, "b": 7.31, "gamma": 114.2}}}, "values": {"mean_surface_energy_J_per_m2": null, "ionisation_energy_eV": null, "electron_affinity_eV": null}, "ground_state": {"method": "r²SCAN+rVV10", "program": "dft", "energy_above_hull_meV_per_atom": 44, "magnetic_order": "none"}, "notes_on_the_results": {"notes": ["As cut, the slab has an electric field inside, from a polar cut or from charge that passes between its sides, and it wasn't relaxed. Another termination of this face needn't have one. Such a field tilts a slab's levels, and makes its energy depend on its thickness. So its figures are unreliable, and none is given as a value."], "on_the_method": {"known_error": "None applies, since it gives no value."}}, "run_times": {"this_property": ["The learned potential PET-OMat, first guess at the structure, which DFT may not use (8 atoms): 11 s on 4 vCPUs (AMD EPYC).", "The learned potential PET-OMat, screening and relaxations of candidate slabs, 4 runs (at most 128 atoms): from 48 s (1 face) to 6.0 min (13 faces) on 16 vCPUs (AMD EPYC), summing to 9.3 min.", "r²SCAN+rVV10 relaxation in a fixed cell, 8 runs (cell with vacuum): from 18 s (24 atoms, 9 k-points, 4 steps) to 1.9 min (64 atoms, 8 k-points, 10 steps) on 16 vCPUs (AMD EPYC), summing to 7.3 min.", "r²SCAN+rVV10 single point, 8 runs: from 8 s (8 atoms, 54 k-points) to 34 s (24 atoms, 9 k-points, cell with vacuum) on 4 vCPUs (AMD EPYC), summing to 2.7 min.", "r²SCAN+rVV10 single point, 15 runs: from 16 s (24 atoms, 25 k-points, cell with vacuum) to 3.1 min (64 atoms, 45 k-points, cell with vacuum) on 16 vCPUs (AMD EPYC), summing to 11 min.", "r²SCAN+rVV10 single point with band energies, 4 runs (cell with vacuum): from 37 s (32 atoms, 25 k-points, bands at 16 k-points) to 2.1 min (64 atoms, 15 k-points, bands at 17 k-points) on 16 vCPUs (AMD EPYC), summing to 5.0 min.", "r²SCAN+rVV10 single point with band energies, 2 runs (8 atoms, bands at 1 k-point): 7 s (75 k-points) and 7 s (32 k-points) on 4 vCPUs (AMD EPYC).", "HSE06 single point with band energies (8 atoms, 75 k-points, bands at 4 k-points): 27 s on 16 vCPUs (AMD EPYC).", "HSE06 single point, 4 runs (cell with vacuum): from 40 s (24 atoms, 9 k-points) to 2.6 min (48 atoms, 6 k-points) on 16 vCPUs (AMD EPYC), summing to 6.5 min.", "Together these used 11 vCPU-hours.", "These runs were for 5 cuts of its faces together."]}}